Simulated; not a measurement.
{"formula": "Ba2InSbSe5", "space_group": "Cmc2_1", "property": "point defect", "of": {"defect": "Cr on In's site"}, "method": {"name": "r²SCAN+rVV10 supercell at one k-point, searched from several starting structures in PBEsol, corrected for its size, and set against HSE06's band edges", "program": "VASP 6.6.1, with our DFT code for the band edges and the permittivity, and pydefect 0.10.1 for the correction", "known_error": "Twenty-nine levels of Ti to Cu, nearly all in tetrahedral semiconductors, were 0.2 eV from measured ones on average, but both in gaps of over 3.5 eV were 0.8 too high; formation energies were 0.5 eV off for Schottky and Frenkel pairs, nearly all in halides, and a like calculation of neutral oxygen vacancies was 0.8 eV off."}, "notes": ["The remaining notes are on the crystal's structure and ground state.", "Without spin–orbit coupling, a narrow gap in r²SCAN+rVV10 of a compound of Sb, Te, Hg or Tl can be too wide as well as too narrow."], "caution": "Some of these results are doubtful; see the notes after them.", "structure": {"cell": {"a": 4.304, "b": 19.022, "c": 13.157}, "sites": [["Ba", "4a", 0, 0.1134, 0], ["Ba", "4a", 0, 0.1297, 0.3788], ["In", "4a", 0, 0.4393, 0.2418], ["Sb", "4a", 0, 0.218, 0.6658], ["Se", "4a", 0, 0.0439, 0.6306], ["Se", "4a", 0, 0.2836, 0.0252], ["Se", "4a", 0, 0.3104, 0.3213], ["Se", "4a", 0, 0.3545, 0.687], ["Se", "4a", 0, 0.4963, 0.9121]], "relaxed_in": "r²SCAN+rVV10", "starting_structure": "a measured one from the Crystallography Open Database"}, "values": {"host_band_gap_eV": 1.48, "stable_charges": [1, 0, -1, -2], "further_charges_may_be_stable": true, "transition_levels": [{"charges": "+1/0", "above_valence_band_eV": 0.48, "below_conduction_band_eV": 0.99}, {"charges": "0/-1", "above_valence_band_eV": 0.71, "below_conduction_band_eV": 0.77}, {"charges": "-1/-2", "above_valence_band_eV": 1.29, "below_conduction_band_eV": 0.19}], "formation_energy_with_fermi_level_at_valence_band_top_eV": {"+3": 1.04, "+2": 0.6, "+1": 0.51, "0": 1.0, "-1": 1.71, "-2": 3.0}, "formation_energy_with_fermi_level_in_mid_gap_eV": 0.97, "growth_for_these_energies": {"favours_the_defect": "most", "chemical_potentials_from_elements_at_0_K_eV": {"Cr": -1.43, "In": -1.45}, "in_equilibrium_with": ["solid BaSe from the Materials Project", "solid BaSb₂Se₄ from the Materials Project", "solid BaCr₂Se₄ (structure by analogy)"]}, "unpaired_electrons": {"+1": 2, "0": 3, "-1": 4, "-2": 5}, "capture_of_a_carrier": {"charge_before": 0, "captures": "electron", "zero_phonon_line_eV": 0.77, "relaxation_energy_eV": 0.55, "mean_phonon_energy_meV": 18, "huang_rhys_factor": 31.3, "classical_barrier_to_nonradiative_capture_eV": 0.02, "emission_peak_if_radiative_eV": null, "emission_width_at_300_K_eV": null}}, "ground_state": {"method": "r²SCAN+rVV10", "program": "our DFT code", "energy_above_hull_meV_per_atom": 0, "magnetic_order": "none"}, "notes_on_the_results": {"notes": ["By its imaginary polar vibration the perfect crystal would distort at 0 K, and these numbers are for the undistorted form.", "Charges from +3 to −3 were calculated, in a supercell of 54 atoms whose images lie 11.5 Å apart. There, at one mean-value k-point, away from Γ, VASP relaxed 41 defect structures with PBEsol, and then, with r²SCAN+rVV10, the best at each charge that the defect held. A relaxation stops, often at its first step in the second functional, once it is predicted to gain under 4 meV more in the first or 8 meV in the second, and that gain is counted. One that runs out of steps may have up to 50 meV left. The size correction (after Kumagai and Oba) uses a static permittivity taken as 15 to over 200 by axis. In our DFT code's perturbation theory with r²SCAN a polar vibration is imaginary, at 38i cm⁻¹, so the crystal has no static permittivity of its own, and that vibration is taken as real and very soft.", "Aligned by the mean electrostatic potential, HSE06's valence-band top lies 0.19 eV below r²SCAN+rVV10's, and its conduction-band bottom 0.18 eV above r²SCAN+rVV10's, whose gap is 1.10 eV with the supercell's settings. These values leave out spin–orbit coupling, which narrows the ground state's gap by 0.03 eV. Unless it is said below, a deep level stays put while those edges move, so its depth changes by that edge's shift.", "At a charge of +1, with two unpaired electrons and 84% of the atoms' spin on one Cr, it has 4 Se at 2.29 to 2.38 Å, where In had 4 Se at 2.55 to 2.66 Å. At a charge of 0, with three unpaired electrons and 90% of the atoms' spin on one Cr, it has 4 Se at 2.37 to 2.48 Å, where In had 4 Se at 2.55 to 2.66 Å. At a charge of −1, with four unpaired electrons and 94% of the atoms' spin on one Cr, it has 4 Se at 2.45 to 2.58 Å, where In had 4 Se at 2.55 to 2.66 Å. At a charge of −2, with five unpaired electrons and 90% of the atoms' spin on one Cr, it has 4 Se at 2.54 to 2.59 Å, where In had 4 Se at 2.55 to 2.66 Å.", "At a charge of 0 the defect can capture an electron from the conduction-band bottom, which frees 0.77 eV. The atoms then move, by 4.8 amu^½ Å in mass-weighted distance, and give 0.55 eV to phonons, so the emission peaks at 0.21 eV. Of that relaxation, 0.20 eV is the correction for the cell's size, mostly for the ions' polarisation beyond it. The motion and its forces are only those within the cell. By the forces that set off that motion, the phonons' mean energy is 18 meV, and so the Huang–Rhys factor is 31. That makes the band 0.23 eV wide at half its height in the cold, and 0.41 eV at 300 K. The two states' parabolas cross 0.02 eV up, which is the classical barrier to capture without light. Any error in HSE06's gap passes into these energies. Stiff modes rule the phonons' mean energy, so the Huang–Rhys factor is a lower bound. This isn't the light of a transition within Cr's own d or f shells, which wasn't calculated. By these energies so much of what the capture frees goes to phonons that it would hardly give light, so its peak and width are only for information. In our tests in GaN, this method's emission peaks were 0.15 to 0.9 eV too low.", "Where Cr has a partly filled d or f shell, its levels are less sure, since r²SCAN misplaces such a shell. At a charge of +3 a state with two unpaired electrons lay lowest in PBEsol, but had some of its charge in a band. So the one that was kept, with no unpaired electrons, may be an excited state, and that charge more stable than it seems. That near the conduction-band bottom, and at so high a charge, (−1/−2) may not lie in the gap at all, given the error of the correction for the cell's size.", "With the Fermi level at the valence-band top, the formation energy is 6.52 eV at a charge of −3. By these runs that charge is never stable, and in a larger cell the defect may not keep it.", "At a charge of +2, where it isn't stable, the last carriers may be the band's own, which only so small a cell holds near the defect. The charge 0 is stable by only 0.11 eV, which is within this method's error, so it may not be stable at all. Only the nearest neighbours are listed, so longer bonds may be left out."]}, "run_times": {"this_property": ["Our DFT code, r²SCAN single point, 2 runs (18 atoms): 50 s (20 k-points) and 2.4 min (80 k-points) on 4 vCPUs (Intel Xeon).", "Our DFT code, r²SCAN single point with band energies, 2 runs (18 atoms, 20 k-points): 12 s (bands at 21 k-points) and 18 s (bands at 49 k-points) on 16 vCPUs (AMD EPYC).", "Our DFT code, r²SCAN single point with band energies (18 atoms, 20 k-points, bands at 17 k-points): 2.0 min on 4 vCPUs (Intel Xeon).", "Our DFT code, HSE06 single point with band energies (18 atoms, 40 k-points, bands at 2 k-points): 6.8 min on 32 vCPUs (AMD EPYC).", "Our DFT code, r²SCAN single point with band energies (18 atoms, 60 k-points, bands at 4 k-points): 43 s on 4 vCPUs (AMD EPYC).", "Our DFT code, r²SCAN DFPT Γ-point phonons, permittivity and Born charges with their ground state (18 atoms, 40 k-points, further k-points of its own for the field's response): 3.2 min on 16 vCPUs (AMD EPYC).", "Our DFT code, r²SCAN DFPT Γ-point phonons with their ground state (18 atoms, 120 k-points): 3.2 min on 16 vCPUs (AMD EPYC).", "pydefect, finite-size charge corrections, 46 runs: 2 to 6 s each on 4 vCPUs (Intel Xeon), summing to 2.5 min.", "Its runs, timed or not, include those on the perfect crystal, and any on an element, but not those behind its hull of competing phases."]}}